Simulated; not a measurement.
{"formula": "Ta4CrMn", "space_group": "P4/mmm", "property": "relaxed structure and formation energy", "method": {"name": "r²SCAN", "program": "our DFT code", "known_error": "On magnetic metals in our tests, it missed measured formation enthalpies by 0.08 eV per atom and volumes by 2% on average. Its competing phases and elements may have used any of our builds. Put on one zero, their energies agreed within 0.13 meV per atom in nine of ten, but about one magnetic run in fifty ended in another state."}, "notes": ["A learned potential took the relaxation's first steps, and DFT finished it. No distortion of lower symmetry was looked for, except any that an order of spins or orbitals brings, so the crystal may be unstable against one.", "The values with spin–orbit coupling rest on a further run, with no atom moved and the spins started along c. All the others leave it out. In our tests on six compounds, our DFT code and VASP differed by 0.01 eV per atom on average in the coupling's effect on the formation energy.", "The hull is built from a list of measured and predicted phases of these elements, in the same method. Most of those were relaxed by a learned potential and then loosely by DFT, which in a few left the potential's cell as it was.", "In our tests the cohesive energies of 22 transition metals missed by 0.4 eV per atom on average, and a compound carries its elements' errors in proportion.", "The states at the Fermi level are averaged over about 0.1 eV.", "A label such as Ta1 counts that element's sites, in the structure's order.", "The formation energy is relative to bcc Ta, antiferromagnetic bcc Cr and antiferromagnetic δ-Mn (lower in r²SCAN than its usual form).", "Our list of phases has no other structure of this formula, so none was compared.", "r²SCAN puts the magnetic metals Cr, Fe and Co too low in energy beside many of their compounds, so one that has been made can seem unstable, most of all where that element is among its competing phases. In our tests, the formation energies of CoSb, Co₂P, Zr₂Co, HfCo₂, FeGe, FeSi and Cr₃Si lay about 0.1 to 0.2 eV per atom above measured ones, but those of Pt's alloys with Cr or Fe (CrPt₃, FePt, FePt₃ and Fe₃Pt) lay about as far below."], "caution": "Some of these results are doubtful; see the notes after them.", "values": {"formation_energy_eV_per_atom": -0.007, "energy_above_hull_meV_per_atom": 41, "cohesive_energy_eV_per_atom": 6.43, "band_gap_eV": 0.0, "states_at_fermi_level_per_eV_per_atom": 0.63, "unenhanced_sommerfeld_coefficient_mJ_per_K2_per_mol_of_atoms": 1.49, "density_g_per_cm3": 14.69, "volume_Å3_per_atom": 15.65, "magnetic_order": "ferromagnetic", "kind_of_order_is_decided_in_this_method": false, "net_moment_μB_per_formula_unit": 0.26, "formation_energy_with_spin_orbit_eV_per_atom": -0.019, "band_gap_with_spin_orbit_eV": 0.0, "states_at_fermi_level_with_spin_orbit_per_eV_per_atom": 0.64, "dimensions_of_bonding": 3, "is_polar": false, "nearest_neighbours_Å": {"Ta–Mn": 2.66, "Ta–Cr": 2.67}, "neighbours": {"Ta1": "4 Mn at 2.66 Å, 9 Ta (4 at 2.88, 1 at 3.00 and 4 at 3.10 Å) and 1 Cr at 3.37 Å", "Ta2": "4 Cr at 2.67 Å, 9 Ta (4 at 2.88, 1 at 3.02 and 4 at 3.10 Å) and 1 Mn at 3.36 Å", "Cr": "10 Ta (8 at 2.67 and 2 at 3.37 Å) and 4 Cr at 3.10 Å", "Mn": "10 Ta (8 at 2.66 and 2 at 3.36 Å) and 4 Mn at 3.10 Å"}, "lowest_mixture_of_other_formulas": [{"formula": "Ta", "space_group": "P-42_1m", "share_of_atoms": 0.5, "formation_energy_eV_per_atom": -0.01, "lies_below_the_elements_reference": true, "structure_is_from": "the Materials Project"}, {"formula": "TaMn", "space_group": "Pm-3m", "share_of_atoms": 0.333, "formation_energy_eV_per_atom": -0.131, "structure_is_by_analogy": true}, {"formula": "Cr", "share_of_atoms": 0.167}], "energy_above_that_mixture_meV_per_atom": 41}, "structure": {"cell": {"a": 3.105, "c": 9.74}, "sites": [["Ta", "2g", 0, 0, 0.3462], ["Ta", "2h", 0.5, 0.5, 0.1552], ["Cr", "1a", 0, 0, 0], ["Mn", "1d", 0.5, 0.5, 0.5]], "relaxed_in": "r²SCAN", "before_relaxation": {"source": "a guess, made by putting other elements into a known structure and scaling its cell", "space_group": "P4/mmm", "cell": {"a": 3.134, "c": 9.671}, "sites": [["Ta", "2g", 0, 0, 0.3476], ["Ta", "2h", 0.5, 0.5, 0.1634], ["Cr", "1a", 0, 0, 0], ["Mn", "1d", 0.5, 0.5, 0.5]]}}, "notes_on_the_results": {"notes": ["The magnetic order is undecided, since the lowest states are too close to rank with confidence. DFT often gives a metal weak moments that the real one lacks, so this one's may not be real."]}, "run_times": {"relaxation_and_ground_state": ["The learned potential PET-OMat, first guess at the structure, which DFT may not use (6 atoms): 8 s on 4 vCPUs (AMD EPYC).", "Our DFT code, r²SCAN single point, 11 runs: from 8 s (6 atoms, 486 k-points, light settings) to 48 s (12 atoms, 242 k-points, spin-polarised, light settings) on 4 vCPUs (AMD EPYC), summing to 3.8 min.", "Our DFT code, r²SCAN single point, 4 runs (spin-polarised): from 15 s (12 atoms, 484 k-points) to 29 s (24 atoms, 128 k-points, light settings) on 16 vCPUs (AMD EPYC), summing to 80 s.", "Our DFT code, r²SCAN relaxation, 4 runs (spin-polarised): from 8 s (6 atoms, 392 k-points, 5 steps) to 30 s (12 atoms, 196 k-points, 7 steps) on 16 vCPUs (AMD EPYC), summing to 77 s.", "Our DFT code, r²SCAN single point, 6 runs (spin-polarised, light settings): from 30 s to 1.9 min (both of those: 12 atoms, 256 k-points) on 16 vCPUs (AMD EPYC), summing to 6.5 min.", "Our DFT code, r²SCAN single point, 2 runs (6 atoms, spin-polarised, light settings): 28 s (432 k-points) and 37 s (392 k-points) on 4 vCPUs (AMD EPYC).", "Our DFT code, r²SCAN single point with band energies (6 atoms, 968 k-points, bands at 234 k-points, spin-polarised): 14 s on 16 vCPUs (AMD EPYC).", "Our DFT code, r²SCAN single point with density of states (6 atoms, 200 k-points, 1,600-point k-mesh for the density of states, spin-polarised): 24 s on 4 vCPUs (AMD EPYC).", "Our DFT code, r²SCAN+SOC single point with density of states (6 atoms, 200 k-points, 1,600-point k-mesh for the density of states): 17 s on 16 vCPUs (AMD EPYC).", "Together these used 2.9 vCPU-hours."]}}